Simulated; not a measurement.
{"formula": "Y3Au2Zn9", "space_group": "Immm", "property": "optical response and colour of a metal", "method": {"name": "r²SCAN", "program": "dft", "known_error": "In our tests on 21 metals, its reflectance near 633 nm missed the measured one by 4 percentage points in the median, but by 19 to 28 in copper, TiN and AuAl₂, and in an earlier test by 38 in VN."}, "notes": ["The spectrum is that of independent particles, without local fields or spin–orbit coupling. The free electrons' damping isn't calculated, but taken as 0.1 eV. The transitions between bands are smeared by 0.1 eV, and their lifetimes, which would smooth peaks and dips, are left out.", "A reflectance is a flat surface's at normal incidence, and the colour is that of its mirror reflection in daylight. They and ε are means over polarisations. The film is free-standing and has that mean ε, and the sunlight is AM1.5G. The sphere is far smaller than the wavelength, and a value for a range is a mean over photon energy.", "The lowest plasmon is taken as the first energy at which ε₁ rises through zero with an ε₂ under 2, or under 5 if that zero is sharp. The strongest peak of energy loss can lie far higher. Over 8 eV ε₁ often grazes zero, so the plasmon can be many eV wide, and another zero could have counted. Its energy hasn't been tested against measurement."], "values": {"unscreened_plasma_energy_of_free_electrons_eV": 3.86, "least_unscreened_plasma_energy_over_polarisations_eV": 3.25, "polarisation_of_plasmon_and_onset": "along a", "lowest_plasmon_eV": 13.2, "interband_onset_eV": null, "reflectance_percent": {"450 nm": 57, "550 nm": 60, "633 nm": 65, "650 nm": 65}, "permittivity_at_633_nm": {"ε1": -10, "ε2": 20}, "interband_ε2": {"0.5 eV": 85, "0.75 eV": 62, "1 eV": 48, "1.25 eV": 36, "1.5 eV": 27, "2 eV": 19, "3 eV": 9.7, "5 eV": 7.8}, "plasmonic_quality_−ε1/ε2_at_633_nm": 0.51, "colour_CIELAB": {"L*": 82, "a*": 1, "b*": 4, "C*": 4}, "sunlight_absorbed_by_an_opaque_piece_percent": 35, "daylight_through_a_10_nm_film_percent": 26, "width_of_hyperbolic_range_eV": 0.0, "absorption_of_a_small_sphere_in_water_um2_per_um3": {"400 to 700 nm": 19, "700 to 1350 nm": 4.2}, "mean_interband_ε2_from_800_to_2500_nm": 49}, "structure": {"cell": {"a": 4.322, "b": 8.833, "c": 13.04}, "sites": [["Y", "2a", 0, 0, 0], ["Y", "4i", 0, 0, 0.3017], ["Au", "4h", 0, 0.1988, 0.5], ["Zn", "2d", 0.5, 0, 0.5], ["Zn", "8l", 0, 0.2787, 0.1356], ["Zn", "8l", 0, 0.3611, 0.3314]], "relaxed_in": "r²SCAN", "starting_structure": "a calculated one from the Alexandria database"}, "ground_state": {"method": "r²SCAN", "program": "dft", "energy_above_hull_meV_per_atom": 28, "magnetic_order": "none"}, "notes_on_the_results": {"notes": ["The free electrons' plasma energy is 3.86 eV (4.8 along a, 3.3 along b and 3.2 along c). The plasmon is given for light polarised along a, where the crystal conducts best. That polarisation's ε₁ first rises through zero at 3.37 eV, but with an ε₂ of 8.6 that is too damped to count as a plasmon. The lowest zero that is sharp, or has little loss, is the plasmon at 13.20 eV.", "For light polarised along a, the ε₂ of the transitions between bands is already over 1 at 0.3 eV, the lowest energy that is looked at, so no onset is given. A clear window, in which it stays under 1 just above the plasmon, is looked for only where the plasmon lies under 5 eV.", "At 633 nm, depending on the polarisation, it reflects 61% along a, 69% along b and 65% along c, a contrast of 8 points.", "The absorption of a small sphere of it in water has no strong, clear peak between 0.5 and 5 eV, but rises to 66 μm² per μm³ by 5 eV. The sphere's plasmon needs ε₁ near −3.5 and a small ε₂.", "From 3.38 eV to 3.75 eV, ε₁ is negative for one polarisation and positive for another. But to count as hyperbolic it has to be larger in size than ε₂ in both, and no such range is 0.05 eV wide. Within that stretch it comes nearest at 3.56 eV, where ε is 0.73 + 9.4i along a, −4.3 + 8.3i along b and −0.24 + 10i along c."]}, "run_times": {"this_property": ["r²SCAN single point with independent-particle optics (14 atoms, 288 k-points, 144-point k-mesh for the optics, 180 bands, k·p interpolation between the k-points): 2.6 min on 4 vCPUs (AMD EPYC)."]}}